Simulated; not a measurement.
{"formula": "AgCdGaTe3", "space_group": "Cm", "property": "dielectric response", "method": {"name": "r²SCAN perturbation theory for the field, and r²SCAN+rVV10 finite displacements for the vibrations, at 0 K", "program": "dft", "known_error": "In our tests against measurements, in r²SCAN, electronic permittivities were typically 5% off (81 crystals)."}, "notes": ["The remaining notes are on the crystal's structure and ground state.", "The ground state's two gaps alone don't show whether spin–orbit coupling has inverted the bands.", "r²SCAN+rVV10 puts Cu's and Ag's filled d levels too high, so such a compound's gap is typically 0.6 to 1.1 eV too narrow, and can close.", "With spin–orbit coupling a gap in r²SCAN+rVV10 is usually too narrow, unless the bands are inverted, so it needn't be nearer the real one than the gap without."], "caution": "Some of these results are doubtful; see the notes after them.", "values": {"static_permittivity": null, "electronic_permittivity": null, "ionic_permittivity": null, "refractive_index": null, "principal_refractive_indices": null, "birefringence": null, "reflectance_below_the_gap": null, "electronic_polarisability_Å3_per_formula_unit": null, "static_permittivity_tensor": null, "electronic_permittivity_tensor": null, "born_charges_e": null, "infrared_active_frequencies_cm-1": null, "permittivity_that_each_adds": null, "other_optical_frequencies_cm-1": null, "highest_polar_longitudinal_frequency_cm-1": null}, "structure": {"cell": {"a": 14.825, "b": 4.427, "c": 6.43, "beta": 115.76}, "sites": [["Ag", "2a", 0, 0, 0], ["Cd", "2a", 0.3273, 0, 0.3238], ["Ga", "2a", 0.6592, 0, 0.6402], ["Te", "2a", 0.1593, 0, 0.8831], ["Te", "2a", 0.5006, 0, 0.2534], ["Te", "2a", 0.8247, 0, 0.59]], "relaxed_in": "r²SCAN+rVV10", "starting_structure": "a calculated one, made by putting other elements into a structure from the Materials Project or the Crystallography Open Database and relaxing it with the learned potential PET-OMat"}, "ground_state": {"method": "r²SCAN+rVV10", "program": "dft", "energy_above_hull_meV_per_atom": 22, "magnetic_order": "none"}, "notes_on_the_results": {"notes": ["The numbers that follow are only as calculated, and are too unsure to count as results. In r²SCAN+rVV10 the least direct gap is only 0.30 eV, which is too small for us to rely on the response to a field.", "Electronic permittivity ε∞, with the ions held: 10.16 along b, and from 9.31 to 9.56 in the plane of a and c, with a mean of 9.68. Well below the gap and above the vibrations, the mean gives a refractive index of 3.111, and the birefringence is 0.136. The least direct gap is only 0.30 eV in r²SCAN, whose gaps are usually too narrow, so the electronic permittivity and the figures that follow from it may be too large. In our tests r²SCAN's ε∞ was 7% above measurement in GaAs, but 29% in Cu₂O, whose band edge has d states.", "Born charges in e, as means over directions: Ag +1.12, Cd +2.26, Ga +2.59 (principal values +2.14, +2.56 and +3.09), Te1 −2.12 (principal values −3.06, −2.07 and −1.23), Te2 −1.83 (principal values −2.44, −1.77 and −1.28), Te3 −2.03 (principal values −2.52, −2.00 and −1.57).", "Static permittivity, with the ions free and the cell held: 13.7 along b, and from 11.6 to 11.8 in the plane of a and c, with a mean of 12.4. Of the 2.68 that the ions add to the mean permittivity, 0.70 comes from the vibration at 157 cm⁻¹ (kinetic energy 60% Ga and 40% Te), 0.35 from that at 155 cm⁻¹ (54% Te and 41% Cd) and 0.27 from that at 140 cm⁻¹ (53% Te and 43% Ag). The lowest vibration that adds 0.1 or more is at 105 cm⁻¹ (51% Te, 27% Ag and 18% Cd), and adds 0.13. The polar vibrations' mean frequency, weighted by what each adds and taken over inverse squares, is 149 cm⁻¹. That leaves out those under 105 cm⁻¹, which together add only 0.09.", "Optical vibrations at Γ, without the longitudinal shift, in cm⁻¹: 25*, 47*, 52*, 58*, 105*, 114*, 122*, 139*, 140*, 146*, 148*, 155*, 157*, 204*, 221*. Those marked * are infrared-active. The lowest optical vibration's kinetic energy is 43% Te, 34% Ag and 21% Cd, and the highest one's 70% Ga and 30% Te. With the field that a long polar wave brings, the highest frequency in any direction is 230 cm⁻¹.", "Spin–orbit coupling may invert the bands, and these values, which leave it out, could then be far off."]}, "run_times": {"this_property": ["r²SCAN+rVV10 finite-difference Γ-point phonons with their ground state (6 atoms, 192 k-points): 5.5 min on 4 vCPUs (Intel Xeon 6975P-C).", "r²SCAN DFPT permittivity and Born charges with their ground state (6 atoms, 192 k-points, further k-points of its own for the field's response): 4.8 min on 4 vCPUs (Intel Xeon 6975P-C).", "Together these used 41 vCPU-minutes."]}}